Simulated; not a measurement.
{"formula": "C13H15Cl2NO3Ru", "space_group": "P-1", "property": "electric field gradients and quadrupole couplings", "method": {"name": "r²SCAN+rVV10", "program": "dft", "known_error": "In our tests on 74 crystals, 83 quadrupole couplings of various elements lay typically 10% from the measured ones, and within 25% four times in five, though small ones can be far off."}, "notes": ["The gradients are for atoms at rest. Vzz is the tensor's principal value of largest size. A coupling is the size of eQVzz/h, for the isotope's tabulated quadrupole moment Q (Stone, IAEA, INDC(NDS)-0833, 2021). A site's number counts its element's sites in the structure's order.", "Our tests had no ²H, and no ¹⁴N in a molecule. Where water or a CH₃, NH₃ or NH₄ group turns, a measured coupling is an average, and can be far smaller.", "The remaining notes are on the crystal's structure and ground state.", "In a crystal of molecules, the gap in r²SCAN+rVV10 was typically 35 to 45% narrower than by G₀W₀ in our tests."], "caution": "Some of these results are doubtful; see the notes after them.", "structure": {"cell": {"a": 7.943, "b": 8.362, "c": 11.314, "alpha": 84.5, "beta": 80.72, "gamma": 76.08}, "sites": [["N", "2i", 0.2216, 0.0315, 0.1288], ["H", "2i", -0.0226, 0.2078, 0.2876], ["H", "2i", 0.0336, 0.3374, 0.4605], ["H", "2i", 0.0958, 0.1043, 0.7196], ["H", "2i", 0.1197, 0.4958, 0.0444], ["H", "2i", 0.1223, 0.2596, 0.8881], ["H", "2i", 0.1, 0.0867, 0.1063], ["H", "2i", 0.1746, 0.8093, 0.3845], ["H", "2i", 0.2661, 0.6393, 0.8153], ["H", "2i", 0.2526, 0.4783, 0.647], ["H", "2i", 0.3136, 0.0545, 0.059], ["H", "2i", 0.3432, 0.4495, 0.8267], ["H", "2i", 0.381, 0.4117, 0.1471], ["H", "2i", 0.4074, 0.572, 0.3185], ["H", "2i", 0.4177, 0.8766, 0.6203], ["H", "2i", 0.4726, 1.0029, 0.7972], ["Ru", "2i", 0.2327, 0.7707, 0.1254], ["C", "2i", 0.0023, 0.7841, 0.2577], ["C", "2i", 0.0127, 0.3045, 0.8384], ["C", "2i", 0.1233, 0.5564, 0.1241], ["C", "2i", 0.1095, 0.1867, 0.3092], ["C", "2i", 0.141, 0.2588, 0.4066], ["C", "2i", 0.1538, 0.7353, 0.317], ["C", "2i", 0.2498, 0.0953, 0.235], ["C", "2i", 0.2724, 0.5087, 0.1822], ["C", "2i", 0.2875, 0.5987, 0.2792], ["C", "2i", 0.312, 0.2371, 0.4312], ["C", "2i", 0.354, 0.3202, 0.5289], ["C", "2i", 0.4203, 0.0692, 0.2611], ["C", "2i", 0.4505, 0.1394, 0.3589], ["O", "2i", 0.2183, 0.4321, 0.5787], ["O", "2i", 0.2909, 0.5387, 0.7724], ["O", "2i", 0.4989, 0.2897, 0.5599], ["Cl", "2i", 0.1915, 0.8568, 0.9176], ["Cl", "2i", 0.4564, 0.2487, 0.9434]], "relaxed_in": "r²SCAN+rVV10", "starting_structure": "a measured one from the Crystallography Open Database"}, "values": {"sites": {"N": {"Vzz_1e21_V_per_m2": -3.88, "asymmetry": 0.75, "isotope": "14N", "quadrupole_coupling_size_MHz": 1.92, "highest_NQR_line_MHz": 1.8}, "H1": {"Vzz_1e21_V_per_m2": 2.87, "asymmetry": 0.08, "isotope": "2H", "quadrupole_coupling_size_MHz": 0.198, "highest_NQR_line_MHz": 0.152}, "H2": {"Vzz_1e21_V_per_m2": 2.83, "asymmetry": 0.05, "isotope": "2H", "quadrupole_coupling_size_MHz": 0.196, "highest_NQR_line_MHz": 0.149}, "H3": {"Vzz_1e21_V_per_m2": 2.85, "asymmetry": 0.05, "isotope": "2H", "quadrupole_coupling_size_MHz": 0.197, "highest_NQR_line_MHz": 0.15}, "H4": {"Vzz_1e21_V_per_m2": 2.88, "asymmetry": 0.05, "isotope": "2H", "quadrupole_coupling_size_MHz": 0.199, "highest_NQR_line_MHz": 0.152}, "H5": {"Vzz_1e21_V_per_m2": 2.82, "asymmetry": 0.06, "isotope": "2H", "quadrupole_coupling_size_MHz": 0.195, "highest_NQR_line_MHz": 0.149}, "H6": {"Vzz_1e21_V_per_m2": 3.05, "asymmetry": 0.1, "isotope": "2H", "quadrupole_coupling_size_MHz": 0.211, "highest_NQR_line_MHz": 0.163}, "H7": {"Vzz_1e21_V_per_m2": 2.83, "asymmetry": 0.03, "isotope": "2H", "quadrupole_coupling_size_MHz": 0.196, "highest_NQR_line_MHz": 0.148}, "H8": {"Vzz_1e21_V_per_m2": 3.76, "asymmetry": 0.14, "isotope": "2H", "quadrupole_coupling_size_MHz": 0.26, "highest_NQR_line_MHz": 0.204}, "H9": {"Vzz_1e21_V_per_m2": 2.76, "asymmetry": 0.13, "isotope": "2H", "quadrupole_coupling_size_MHz": 0.19, "highest_NQR_line_MHz": 0.149}, "H10": {"Vzz_1e21_V_per_m2": 3.16, "asymmetry": 0.09, "isotope": "2H", "quadrupole_coupling_size_MHz": 0.219, "highest_NQR_line_MHz": 0.169}, "H11": {"Vzz_1e21_V_per_m2": 3.71, "asymmetry": 0.12, "isotope": "2H", "quadrupole_coupling_size_MHz": 0.256, "highest_NQR_line_MHz": 0.2}, "H12": {"Vzz_1e21_V_per_m2": 2.78, "asymmetry": 0.04, "isotope": "2H", "quadrupole_coupling_size_MHz": 0.192, "highest_NQR_line_MHz": 0.146}, "H13": {"Vzz_1e21_V_per_m2": 2.72, "asymmetry": 0.01, "isotope": "2H", "quadrupole_coupling_size_MHz": 0.188, "highest_NQR_line_MHz": 0.142}, "H14": {"Vzz_1e21_V_per_m2": 2.88, "asymmetry": 0.04, "isotope": "2H", "quadrupole_coupling_size_MHz": 0.199, "highest_NQR_line_MHz": 0.151}, "H15": {"Vzz_1e21_V_per_m2": 2.84, "asymmetry": 0.08, "isotope": "2H", "quadrupole_coupling_size_MHz": 0.196, "highest_NQR_line_MHz": 0.151}, "Ru": {"Vzz_1e21_V_per_m2": 8.51, "asymmetry": 0.41, "isotope": "101Ru", "quadrupole_coupling_size_MHz": 94.6, "highest_NQR_line_MHz": 27.5}, "C1": {"Vzz_1e21_V_per_m2": 3.07, "asymmetry": 0.09}, "C2": {"Vzz_1e21_V_per_m2": 3.03, "asymmetry": 0.18}, "C3": {"Vzz_1e21_V_per_m2": 3.03, "asymmetry": 0.13}, "C4": {"Vzz_1e21_V_per_m2": 2.26, "asymmetry": 0.27}, "C5": {"Vzz_1e21_V_per_m2": 3.4, "asymmetry": 0.1}, "C6": {"Vzz_1e21_V_per_m2": 3.21, "asymmetry": 0.18}, "C7": {"Vzz_1e21_V_per_m2": -3.16, "asymmetry": 0.27}, "C8": {"Vzz_1e21_V_per_m2": 3.36, "asymmetry": 0.22}, "C9": {"Vzz_1e21_V_per_m2": 3.75, "asymmetry": 0.36}, "C10": {"Vzz_1e21_V_per_m2": 2.05, "asymmetry": 0.63}, "C11": {"Vzz_1e21_V_per_m2": 3.46, "asymmetry": 0.93}, "C12": {"Vzz_1e21_V_per_m2": 2.74, "asymmetry": 0.25}, "C13": {"Vzz_1e21_V_per_m2": 3.45, "asymmetry": 0.08}, "O1": {"Vzz_1e21_V_per_m2": 12.9, "asymmetry": 0.3, "isotope": "17O", "quadrupole_coupling_size_MHz": 7.98, "highest_NQR_line_MHz": 2.35}, "O2": {"Vzz_1e21_V_per_m2": -14.9, "asymmetry": 0.71, "isotope": "17O", "quadrupole_coupling_size_MHz": 9.23, "highest_NQR_line_MHz": 2.56}, "O3": {"Vzz_1e21_V_per_m2": -14.7, "asymmetry": 0.07, "isotope": "17O", "quadrupole_coupling_size_MHz": 9.1, "highest_NQR_line_MHz": 2.73}, "Cl1": {"Vzz_1e21_V_per_m2": 13.9, "asymmetry": 0.17, "Vzz_axis": "at 71° to the line to its nearest atom, an H", "isotope": "35Cl", "quadrupole_coupling_size_MHz": 27.4, "highest_NQR_line_MHz": 13.8}, "Cl2": {"Vzz_1e21_V_per_m2": 13.9, "asymmetry": 0.26, "Vzz_axis": "at 80° to the line to its nearest atom, an H", "isotope": "35Cl", "quadrupole_coupling_size_MHz": 27.4, "highest_NQR_line_MHz": 13.8}}}, "ground_state": {"method": "r²SCAN+rVV10", "program": "dft", "energy_above_hull_meV_per_atom": 167, "magnetic_order": "none"}, "notes_on_the_results": {"notes": ["By Löwdin's projections, Cl1's p orbital along the axis of Vzz holds 1.70 electrons, and the two across it 1.92 each on average; Cl2's p orbital along the axis of Vzz holds 1.70 electrons, and the two across it 1.92 each on average. These counts move charge from anions to cations, so they compare only between sites with like neighbours, and to about 0.03 electron. In our tests such counts followed large changes of a gradient, but not always those of about 10%.", "Where the asymmetry is near 1, Vzz's sign and axis say little.", "The remaining notes are on the crystal's structure and ground state.", "Its volume ends 7% smaller than in the measured structure from which it began. The calculation leaves out thermal and zero-point expansion."]}, "run_times": {"this_property": ["r²SCAN+rVV10 single point with electric field gradients (70 atoms, 60 k-points): 45 s on 16 vCPUs (Intel Xeon).", "r²SCAN+rVV10 single point (70 atoms, 60 k-points): 80 s on 16 vCPUs (Intel Xeon).", "Together these used 33 vCPU-minutes."]}}